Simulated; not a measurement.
{"series": "A free film of tetragonal (P4₂/nmc) ZrO2 with (110) faces, 2 layers of cations thick, bare", "what_changes": "the strain", "about": "These values are gathered from the members' own records, and the series may have further members that aren't given here. A pair of members is compared in the methods that have both. The methods disagree on it if two put it in opposite orders, each by more than any stated margin, and it's otherwise too close to tell if one is within that margin. Signs are counted likewise. A percentage is null where the mean size is within the margin. Agreement between methods doesn't show that they're right.", "quantities": [{"quantity": "the film's energy over the compound's usual crystal, in meV per cation", "methods_and_checks": ["Single points, in VASP unless another code is named, on r²SCAN+rVV10 structures that the learned potential PET-MAD searched, at 0 K with static nuclei. One-shot HSE06 is HSE06's energy and levels on r²SCAN+rVV10's orbitals, without self-consistency. r²SCAN+rVV10's bare surface energies, as means over Wulff shapes, against 17 measured on oxides, nearly all by calorimetry on powders: 28% off on average (our mark is 25%), and 7 are too large in size; the changes between them are 79% off (mark 50%), and 37 of 49 go the right way. This missed our marks. The measurements disagree too: monoclinic ZrO2 has 3.45 J/m² by its heat of solution (Radha et al., 2009), and 1.93 by that of adsorbing water (Drazin and Castro, 2015). r²SCAN+rVV10's shifts of the outer atoms, against 18 from diffraction on TiO2, Al2O3, MgO and ZnO: 64% off on average (our mark is 40%), and 12 are too large in size; 16 of 18 have the right sign. This missed our marks. A search with twice the effort, from another seed, found a lower form, by over 0.02 J/m², in 0 of 40 bare films that keep their phase. The largest gain was 0.00 J/m², or 0% of their mean surface energy. The records give the forms so found, but a film with no such start may have missed as much."], "members": [{"member": "at its crystal's own lattice", "note": "It keeps its phase only while its symmetry is held.", "r²SCAN+rVV10": 2473.9, "r²SCAN": 2303.8, "PBEsol": 2184.5, "LDA": 2394.4, "one-shot HSE06": 2258.1, "HSE06": 2254.0}, {"member": "with its lattice free", "note": "It has left its phase, as it was cut.", "r²SCAN+rVV10": 848.5, "r²SCAN": 678.9, "PBEsol": 633.4, "LDA": 823.9, "one-shot HSE06": 563.5, "HSE06": 566.4}], "agreement": {"margin": 8.0, "all methods": {"on_each_member's_sign": {"agree": 2, "disagree": 0}, "on_each_pair's_order": {"agree": 1, "disagree": 0}}, "r²SCAN against r²SCAN+rVV10": {"on_each_member's_sign": {"agree": 2, "disagree": 0}, "on_each_pair's_order": {"agree": 1, "disagree": 0}, "mean_difference": -170.0, "mean_absolute_difference_as_percent_of_the_mean_size": 10.2, "mean_absolute_difference_in_changes_between_members_as_percent_of_their_mean_size": 0.0}, "PBEsol against r²SCAN+rVV10": {"on_each_member's_sign": {"agree": 2, "disagree": 0}, "on_each_pair's_order": {"agree": 1, "disagree": 0}, "mean_difference": -252.0, "mean_absolute_difference_as_percent_of_the_mean_size": 15.2, "mean_absolute_difference_in_changes_between_members_as_percent_of_their_mean_size": 4.6}, "LDA against r²SCAN+rVV10": {"on_each_member's_sign": {"agree": 2, "disagree": 0}, "on_each_pair's_order": {"agree": 1, "disagree": 0}, "mean_difference": -52.1, "mean_absolute_difference_as_percent_of_the_mean_size": 3.1, "mean_absolute_difference_in_changes_between_members_as_percent_of_their_mean_size": 3.4}, "one-shot HSE06 against r²SCAN+rVV10": {"on_each_member's_sign": {"agree": 2, "disagree": 0}, "on_each_pair's_order": {"agree": 1, "disagree": 0}, "mean_difference": -250.0, "mean_absolute_difference_as_percent_of_the_mean_size": 15.1, "mean_absolute_difference_in_changes_between_members_as_percent_of_their_mean_size": 4.3}, "HSE06 against r²SCAN+rVV10": {"on_each_member's_sign": {"agree": 2, "disagree": 0}, "on_each_pair's_order": {"agree": 1, "disagree": 0}, "mean_difference": -251.0, "mean_absolute_difference_as_percent_of_the_mean_size": 15.1, "mean_absolute_difference_in_changes_between_members_as_percent_of_their_mean_size": 3.8}}}, {"quantity": "the film's gap, in eV", "methods_and_checks": ["Single points, in VASP unless another code is named, on r²SCAN+rVV10 structures that the learned potential PET-MAD searched, at 0 K with static nuclei. One-shot HSE06 is HSE06's energy and levels on r²SCAN+rVV10's orbitals, without self-consistency. The crystals' ionisation energies in HSE06, one-shot or self-consistent, against 9 from photoemission on oxides and GaN: 7% off on average (our mark is 10%), and 3 are too large in size; the changes between them are 71% off (mark 50%), and 24 of 27 go the right way. This missed our marks. A search with twice the effort, from another seed, found a lower form, by over 0.02 J/m², in 0 of 40 bare films that keep their phase. The largest gain was 0.00 J/m², or 0% of their mean surface energy. The records give the forms so found, but a film with no such start may have missed as much. One-shot gaps are wider than self-consistent ones by 10% in TiO2, 32% in CeO2, and within 5% of them in our other compounds that had both."], "members": [{"member": "at its crystal's own lattice", "note": "It keeps its phase only while its symmetry is held.", "r²SCAN+rVV10": 2.52, "one-shot HSE06": 3.54, "HSE06": 3.47}, {"member": "with its lattice free", "note": "It has left its phase, as it was cut.", "r²SCAN+rVV10": 5.08, "one-shot HSE06": 6.33, "HSE06": 6.22}], "agreement": {"margin": 0.05, "all methods": {"on_each_member's_sign": {"agree": 2, "disagree": 0}, "on_each_pair's_order": {"agree": 1, "disagree": 0}}, "one-shot HSE06 against r²SCAN+rVV10": {"on_each_member's_sign": {"agree": 2, "disagree": 0}, "on_each_pair's_order": {"agree": 1, "disagree": 0}, "mean_difference": 1.14, "mean_absolute_difference_as_percent_of_the_mean_size": 29.9, "mean_absolute_difference_in_changes_between_members_as_percent_of_their_mean_size": 9.0}, "HSE06 against r²SCAN+rVV10": {"on_each_member's_sign": {"agree": 2, "disagree": 0}, "on_each_pair's_order": {"agree": 1, "disagree": 0}, "mean_difference": 1.04, "mean_absolute_difference_as_percent_of_the_mean_size": 27.5, "mean_absolute_difference_in_changes_between_members_as_percent_of_their_mean_size": 7.4}}}]}